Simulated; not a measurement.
{"formula": "Ba2Y2O5", "space_group": "C2/m", "property": "Bader charges", "method": {"name": "r²SCAN, with Bader's analysis of the density", "program": "our DFT code", "known_error": "In our tests on over 100 crystals, our DFT code's and VASP's mean charges of an element differed by 0.01 e in the median, and by about 0.3 e at most, in perchlorates, where our DFT code's match a calculation with all the electrons."}, "notes": ["A Bader charge is not an oxidation state: in a salt it's usually smaller, and in an alloy it also counts how the atoms share the space.", "Our own script averages the atoms' charges, and gives any maximum of the density on a bond between two like atoms of a non-metal or metalloid to those atoms.", "The remaining notes are on the crystal's structure and ground state.", "The gap in r²SCAN is typically 20 to 30% too narrow, by our tests."], "caution": "The crystal's structure or ground state is in some doubt; see the notes after the results.", "values": {"mean_charges_e": {"Ba": 1.49, "Y": 2.18, "O": -1.47}, "mean_basin_volumes_Å3": {"Ba": 23.6, "Y": 13.2, "O": 16.6}}, "structure": {"cell": {"a": 12.346, "b": 4.299, "c": 7.082, "beta": 123.71}, "sites": [["Ba", "4i", 0.3702, 0, 0.0214], ["Y", "4i", 0.1125, 0, 0.4132], ["O", "2a", 0, 0, 0], ["O", "4i", 0.1133, 0, 0.7265], ["O", "4i", 0.3442, 0, 0.6188]], "relaxed_in": "r²SCAN", "starting_structure": "a calculated one from the Alexandria database"}, "ground_state": {"method": "r²SCAN", "program": "our DFT code", "energy_above_hull_meV_per_atom": 56, "magnetic_order": "none"}, "notes_on_the_results": {"notes": ["The remaining notes are on the crystal's structure and ground state.", "Another structure of this formula, one built by analogy in space group Pbam, lies 5 meV per atom below the crystal."]}, "run_times": {"this_property": ["Our DFT code, r²SCAN single point with Bader charges (9 atoms, 270 k-points): 23 s on 4 vCPUs (Intel Xeon)."]}}